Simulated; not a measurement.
{"formula": "Y2Ge2O7", "space_group": "C2/m", "property": "Seebeck coefficient against doping and temperature", "of": {"carriers": "holes"}, "method": {"name": "Boltzmann equation at a constant relaxation time, on HSE06's bands with spin–orbit coupling, as our own script fitted them to its levels and r²SCAN's", "program": "The DFT code and BoltzTraP2 26.3.1", "known_error": "In our only tests with gaps over 1 eV in r²SCAN, on three oxides and TiCoSb, whose gaps reach 2.2 eV, it fell short of all 14 measured coefficients, typically by a third."}, "notes": ["BoltzTraP2 interpolated the bands from 202 k-points that symmetry leaves distinct, and misses further points near the edges by about 1 meV.", "Each mass is that of one parabolic band with as many holes and the same conductivity or Seebeck coefficient.", "The values without an axis are for grains of all orientations side by side. In so low a symmetry the axes are the conductivity's principal ones, which are found anew at each doping and temperature.", "While one sign of carrier conducts, the coefficient depends on how the relaxation time changes with energy, and not on its length. The second set of values has scattering in proportion to the density of states, which in doped crystals missed measurements by more, nearly always falling short, and sometimes had the wrong sign.", "Doping only moves the Fermi level in the static crystal's bands, which is crude at 10²¹ per cm³. Phonon drag and polarons are left out, and whether the crystal can be so doped or so heated isn't calculated.", "The remaining notes are on the crystal's structure and ground state.", "The gap in r²SCAN is typically 20 to 30% too narrow, by our tests."], "caution": "Some of these results are doubtful; see the notes after them.", "values": {"net_doping_per_cm3": [1e+18, 1e+19, 1e+20, 1e+21], "seebeck_coefficient_microvolt_per_K": {"300 K": [693, 495, 301, 134], "600 K": [789, 591, 393, 202], "900 K": [835, 637, 439, 244]}, "seebeck_coefficient_with_scattering_by_density_of_states_microvolt_per_K": {"300 K": [625, 427, 232, 59], "600 K": [723, 525, 328, 141], "900 K": [782, 584, 386, 194]}, "seebeck_coefficient_by_axis_microvolt_per_K": {"best conducting": {"300 K": [689, 491, 297, 136], "600 K": [782, 584, 386, 194], "900 K": [820, 622, 424, 226]}, "second": {"300 K": [700, 502, 304, 120], "600 K": [794, 596, 399, 213], "900 K": [861, 663, 465, 274]}, "third": {"300 K": [713, 514, 318, 143], "600 K": [818, 620, 423, 234], "900 K": [872, 674, 476, 282]}}, "conductivity_over_relaxation_time_1e18_per_ohm_m_s": {"300 K": [0.0085, 0.084, 0.82, 6.8], "600 K": [0.0055, 0.055, 0.54, 4.9], "900 K": [0.004, 0.04, 0.4, 3.7]}, "conductivity_over_relaxation_time_by_axis_1e18_per_ohm_m_s": {"best conducting": {"300 K": [0.019, 0.19, 1.8, 15], "600 K": [0.012, 0.12, 1.2, 10], "900 K": [0.0082, 0.082, 0.81, 7.5]}, "second": {"300 K": [0.0039, 0.039, 0.38, 3.0], "600 K": [0.0026, 0.026, 0.25, 2.2], "900 K": [0.002, 0.02, 0.2, 1.9]}, "third": {"300 K": [0.0028, 0.028, 0.28, 2.6], "600 K": [0.0022, 0.022, 0.22, 2.1], "900 K": [0.0019, 0.019, 0.19, 1.8]}}, "fermi_level_below_the_valence_band_top_eV": {"300 K": [-0.15, -0.09, -0.03, 0.05], "600 K": [-0.36, -0.25, -0.12, 0.0], "900 K": [-0.6, -0.42, -0.24, -0.06]}, "conductivity_mass_in_electron_masses": {"300 K": [3.3, 3.3, 3.4, 4.1], "600 K": [5.1, 5.1, 5.2, 5.7], "900 K": [7.0, 7.0, 7.1, 7.6]}, "seebeck_mass_in_electron_masses": {"300 K": [4.7, 4.7, 4.8, 5.2], "600 K": [4.9, 4.9, 4.9, 4.9], "900 K": [4.7, 4.7, 4.7, 4.6]}, "highest_power_factor_over_relaxation_time_1e10_W_per_m_K2_s": {"300 K": 12, "600 K": 20, "900 K": 22}, "doping_at_that_power_factor_per_cm3": {"300 K": 9e+20, "600 K": 1e+21, "900 K": 1e+21}, "seebeck_coefficient_at_that_power_factor_microvolt_per_K": {"300 K": 144, "600 K": 202, "900 K": 244}, "gap_of_these_bands_eV": 5.9}, "structure": {"cell": {"a": 7.004, "b": 9.136, "c": 4.956, "beta": 102.1}, "sites": [["Y", "4g", 0, 0.3058, 0], ["Ge", "4i", 0.2286, 0, 0.4104], ["O", "2c", 0, 0, 0.5], ["O", "4i", 0.3972, 0, 0.7241], ["O", "8j", 0.2399, 0.1578, 0.2139]], "relaxed_in": "r²SCAN", "starting_structure": "a calculated one from the Alexandria database"}, "ground_state": {"method": "r²SCAN", "program": "dft", "energy_above_hull_meV_per_atom": 23, "magnetic_order": "none"}, "notes_on_the_results": {"notes": ["The bands are r²SCAN's, corrected by a fit to HSE06's own levels at 56 k-points. Near the edges the fit misses a point that is left out of it by about 4 meV, on average.", "The bands have a gap of 5.90 eV, against a gap of 4.77 eV in r²SCAN with spin–orbit coupling.", "Within 0.3 eV of their top, the valence bands have maxima at Γ (one valley), at the zone-boundary point k = (0, 0, 0.5) (one valley, 0.13 eV lower), at the zone-boundary point k = (0.5, 0.5, −0.5) (2 valleys, 0.15 eV lower), at the zone-boundary point k = (0, 1, 0.5) (one valley, 0.27 eV lower) and further off at other points. Here k is in the reciprocal axes of the conventional cell. Valleys with a barrier of under 15 meV between them count as one.", "The highest power factor is sought among the dopings of 10¹⁷ to 10²¹ per cm³ that give the coefficient the carriers' own sign, and leave the Fermi level within 0.5 eV of the gap. At 600 and 900 K it is still rising at one of those limits.", "The remaining notes are on the crystal's structure and ground state.", "The crystal lies 23 meV per atom above another structure of this formula, one from the Materials Project in space group Fd-3m.", "Another structure of this formula, a measured one (COD 2016209) in space group P4_32_12, lies 14 meV per atom below the crystal."]}, "run_times": {"this_property": ["r²SCAN+SOC single point with band energies, 5 runs (11 atoms, 60 k-points): from 7 s (bands at 9 k-points) to 16 s (bands at 82 k-points) on 16 vCPUs (AMD EPYC), summing to 60 s.", "Gaussian-process model of a hybrid's correction to the bands, 3 runs: 2 s each on 4 vCPUs (AMD EPYC), summing to 6 s.", "HSE06+SOC single point with band energies, 2 runs (11 atoms, 24 k-points, light settings): 55 s (bands at 20 k-points) and 71 s (bands at 25 k-points) on 16 vCPUs (AMD EPYC).", "BoltzTraP2, band interpolation and Boltzmann transport (11 atoms, 9 bands, 202 irreducible k-points): 6 s on 4 vCPUs (AMD EPYC).", "BoltzTraP2, band interpolation and search for valleys (11 atoms, 9 bands, 202 irreducible k-points): 3 s on 4 vCPUs (AMD EPYC).", "Together these used 51 vCPU-minutes."]}}